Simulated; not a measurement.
{"formula": "FeCoP", "space_group": "P-62m", "property": "plasma frequency and Fermi velocity", "method": {"name": "r²SCAN", "program": "The DFT code and BoltzTraP2 26.3.1", "known_error": "In our tests on 28 metals, its plasma frequencies missed the measured ones by 13% in the median and were mostly too high, most of all in the magnets Fe and FeSn, at 1.7 and 2.6 times the measured."}, "notes": ["BoltzTraP2 interpolated the bands from 190 irreducible k-points. The sums over the Fermi surface are at 300 K, without spin–orbit coupling. The plasma frequency is Drude's, unscreened. All electrons are taken to have one mean free path λ, which isn't calculated. Correlations that make electrons heavier are left out.", "These are the figures of the magnetic order that is given, and can change much with that order.", "The remaining notes are on the crystal's structure and ground state.", "r²SCAN puts the magnetic metals Cr, Fe and Co too low in energy beside many of their compounds, so one that has been made can seem unstable, most of all where that element is among its competing phases.", "r²SCAN can give a metal moments that are too large, or that the real one lacks, and can choose the wrong order."], "caution": "The crystal's structure or ground state is in some doubt; see the notes after the results.", "values": {"plasma_frequency_eV": 2.29, "rms_fermi_velocity_1e5_m_per_s": 2.11, "resistivity_times_mean_free_path_1e-16_ohm_m2": 26.0, "lowest_plasma_frequency_eV": 2.02, "highest_plasma_frequency_eV": 2.41, "resistivity_times_mean_free_path_along_best_axis_1e-16_ohm_m2": 22.0, "resistivity_times_mean_free_path_along_worst_axis_1e-16_ohm_m2": 28.7, "spin_polarisation_of_current_percent": 53}, "structure": {"cell": {"a": 5.699, "c": 3.44}, "sites": [["Fe", "3f", 0.4004, 0, 0], ["Co", "3g", 0.742, 0, 0.5], ["P", "1a", 0, 0, 0], ["P", "2d", "1/3", "2/3", 0.5]], "relaxed_in": "r²SCAN", "starting_structure": "a calculated one from the Open Quantum Materials Database"}, "ground_state": {"method": "r²SCAN", "program": "dft", "energy_above_hull_meV_per_atom": 15, "magnetic_order": "ferromagnetic", "kind_of_order_is_decided_in_this_method": false}, "notes_on_the_results": {"notes": ["The plasma frequency is 2.41 eV in the ab plane and 2.02 along c, with a root mean square of 2.29.", "The resistivity times λ is 28.7 × 10⁻¹⁶ Ω m² in the ab plane and 22.0 along c, with a harmonic mean of 26.0.", "The mean plasma frequency is 2.00 eV for the majority spin and 1.12 eV for the minority spin, which add in squares. In these sums the two spins have 0.10 and 0.38 states per eV and atom, with root-mean-square velocities of 3.98 and 1.16 × 10⁵ m/s. With one relaxation time, the current's spin polarisation is 53%, in favour of the majority spin.", "The remaining notes are on the crystal's structure and ground state.", "The crystal lies 15 meV per atom above another structure of this formula, one from the Materials Project in space group Pnma.", "The magnetic order is undecided, since the lowest states are too close to rank with confidence."]}, "run_times": {"this_property": ["r²SCAN single point with band energies, 3 runs (9 atoms, 1,296 k-points, spin-polarised): from 20 s (bands at 80 k-points) to 31 s (bands at 320 k-points) on 16 vCPUs (AMD EPYC), summing to 76 s.", "BoltzTraP2, band interpolation and Boltzmann transport, 2 runs (9 atoms, 8 bands): 5 s (80 irreducible k-points) and 5 s (190 irreducible k-points) on 4 vCPUs (AMD EPYC).", "Together these used 21 vCPU-minutes."]}}